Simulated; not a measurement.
{"formula": "Ag2Al2Te3Se", "space_group": "C2", "property": "surface energy and band edges", "of": {"face": "(2 0 -1)", "terminations": ["Te, with Al at 0.49 Å beneath it as cut", "Ag, with Se at 0.66 Å beneath it as cut"]}, "method": {"name": "r²SCAN+rVV10 on a slab, with HSE06 for the band edges that are marked so", "program": "dft", "known_error": "In our tests on ten faces, ionisation energies were on average 0.4 eV off in HSE06 and 0.8 in r²SCAN, and up to 1.1 and 1.7 too low (MgO), and seven faces' affinities 0.3 and 0.4 eV off on average, and up to 0.9 and 1.2; the surface energy is untested."}, "notes": ["The cut breaks 7.1 Ag–Te (2.77 to 2.79 Å) and 2.4 Al–Se (2.41 Å) bonds per nm², for the two new faces together.", "The slab's two sides differ, so its energy and stress are their means, and any pair of numbers is in the order of the terminations.", "The slab is bare and stoichiometric. A learned potential (PET-OMat) chose its cut and starting positions, from which r²SCAN+rVV10 relaxed it, with its middle held. A reconstruction may have been missed.", "The remaining notes are on the crystal's structure and ground state.", "r²SCAN+rVV10 puts Cu's and Ag's filled d levels too high, so such a compound's gap is typically 0.6 to 1.1 eV too narrow, and can close.", "With spin–orbit coupling a gap in r²SCAN+rVV10 is usually too narrow, so it needn't be nearer the real one than the gap without."], "caution": "Some of these results are doubtful; see the notes after them.", "values": {"mean_surface_energy_J_per_m2": 0.49, "ionisation_energy_eV": [5.55, 5.44], "electron_affinity_eV": [3.93, 3.82], "ionisation_energy_hse06_eV": [5.84, 5.71], "electron_affinity_hse06_eV": [3.77, 3.63], "mean_tensile_surface_stress_averaged_over_directions_N_per_m": -0.1, "outer_atoms_move_out_from_slab_middle_A": [{"Te": -0.06}, {"Ag": -1.02}]}, "structure": {"cell": {"a": 13.175, "b": 6.289, "c": 6.218, "beta": 117.11}, "sites": [["Ag", "4c", 0.1188, 0, 0.8582], ["Al", "4c", 0.1205, 0.4774, 0.3822], ["Te", "2a", 0, 0.7102, 0], ["Te", "4c", 0.25, 0.7346, 0.7307], ["Se", "2b", 0, 0.27, 0.5]], "relaxed_in": "r²SCAN+rVV10", "starting_structure": "a calculated one from the Open Quantum Materials Database", "slab": {"atoms": 32, "thickness_A": 21.8, "surface_cell": {"a": 6.29, "b": 7.39, "gamma": 115.2}}}, "ground_state": {"method": "r²SCAN+rVV10", "program": "dft", "energy_above_hull_meV_per_atom": 15, "magnetic_order": "none"}, "notes_on_the_results": {"notes": ["Relaxing forms new Ag–Ag bonds of 2.92 Å.", "It moves Ag atoms by up to 1.2 Å, so the values are of a face that has rearranged, and may no longer end as it was cut.", "The values leave out spin–orbit coupling, which takes the crystal's gap from 1.63 to 1.50 eV, and can move both band edges."]}, "run_times": {"this_property": ["The learned potential PET-OMat, first guess at the structure, which DFT may not use (8 atoms): 11 s on 4 vCPUs (AMD EPYC).", "The learned potential PET-OMat, screening and relaxations of candidate slabs, 3 runs (at most 128 atoms): from 49 s (1 face) to 4.9 min (15 faces) on 16 vCPUs, summing to 6.7 min.", "r²SCAN+rVV10 single point, 10 runs: from 15 s (8 atoms, 60 k-points) to 59 s (32 atoms, 12 k-points, cell with vacuum) on 4 vCPUs, summing to 5.4 min.", "r²SCAN+rVV10 single point, 9 runs (12 k-points, cell with vacuum): from 19 s to 29 s (both of those: 32 atoms) on 16 vCPUs (AMD EPYC), summing to 3.6 min.", "r²SCAN+rVV10 relaxation in a fixed cell, 6 runs (9 k-points, cell with vacuum): from 28 s (24 atoms, 6 steps) to 49 s (32 atoms, 5 steps) on 16 vCPUs (AMD EPYC), summing to 3.8 min.", "r²SCAN+rVV10 relaxation in a fixed cell, 2 runs (9 k-points, cell with vacuum): 5 s (24 atoms, 6 steps) and 5 s (32 atoms, 5 steps) on one H100 GPU.", "r²SCAN+rVV10 single point with band energies, 4 runs (32 atoms, 12 k-points, bands at 20 k-points, cell with vacuum): 51 to 56 s each on 16 vCPUs (AMD EPYC), summing to 3.5 min.", "r²SCAN+rVV10 single point with band energies, 2 runs (8 atoms, bands at 1 k-point): 8 s (32 k-points) and 15 s (50 k-points) on 4 vCPUs.", "HSE06 single point with band energies (8 atoms, 50 k-points, bands at 3 k-points): 30 s on 16 vCPUs (AMD EPYC).", "HSE06 single point, 4 runs (24 atoms, 4 k-points, cell with vacuum): 5.5 to 6.2 min each on 16 vCPUs (AMD EPYC), summing to 23 min.", "Together these used 11 vCPU-hours and 10 s of an H100.", "These runs were for 4 cuts of its faces together."]}}